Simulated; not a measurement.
{"formula": "K3Cu3Nb2S8", "space_group": "C2/c", "property": "orbital make-up of the electronic states", "method": {"name": "r²SCAN+rVV10, with Löwdin's projections of the states", "program": "our DFT code", "known_error": "In our tests on 61 crystals, our DFT code and VASP agreed within 0.05 eV on a centre and 1 point on a share nine times in ten, but another choice of orbitals often changes a share by 10 to 60% of itself, and typically moves a centre by 0.1 eV, or by 0.3 for an early metal's d and 0.7 for a metal's p."}, "notes": ["Our DFT code projects the states on free atoms' orbitals, made orthogonal by Löwdin's method, and our own script averages over energy, so counts and shares are approximate.", "A shell's centre is the mean energy of the middle 80% of its filled states, over all its element's atoms, and its marks are the means around their 10% and 90% points. Its count includes its share of the bonds, so a formally empty shell has one too.", "Energies are from the valence-band top, and states are counted down to −12 eV, or −17 for K 3p, Nb 4d and S 3p. A shell may have gaps between its marks, so its centre is a mean and needn't be a level. Weight in a distant band can pull a mark far out, and the centre too.", "The shares of the highest filled and the lowest empty state are means over any states that are degenerate with them. Those within 0.3 eV can differ, since a flatter band nearby can outweigh that state.", "The rest of the states lies in shells that aren't named, such as most elements' outer s, or in no orbital, as between the atoms. Most metals' empty p shells aren't projected on, so their neighbours' counts and shares take in part of that weight.", "The remaining notes are on the crystal's structure and ground state.", "r²SCAN+rVV10 puts Cu's and Ag's filled d levels too high, so such a compound's gap is typically 0.6 to 1.1 eV too narrow, and can close."], "values": {"filled_shells": {"K 3p": {"electrons_per_atom": 6.0, "centre_eV": -13.54, "lower_mark_eV": -13.7, "upper_mark_eV": -13.3}, "Cu 3d": {"electrons_per_atom": 9.6, "centre_eV": -2.01, "lower_mark_eV": -3.7, "upper_mark_eV": -0.6}, "Nb 4d": {"electrons_per_atom": 4.1, "centre_eV": null, "lower_mark_eV": null, "upper_mark_eV": -1.2}, "S 3p": {"electrons_per_atom": 4.7, "centre_eV": -2.74, "lower_mark_eV": -4.3, "upper_mark_eV": -0.6}}, "shares_within_0.3_eV_of_the_valence_band_top_percent": {"S 3p": 58, "Cu 3d": 38, "Nb 4d": 2, "the rest": 3}, "shares_within_0.3_eV_of_the_conduction_band_bottom_percent": {"Nb 4d": 54, "S 3p": 30, "Cu 3d": 4, "the rest": 11}, "shares_of_the_highest_filled_state_percent": {"S 3p": 60, "Cu 3d": 37, "the rest": 2}, "shares_of_the_lowest_empty_state_percent": {"Nb 4d": 59, "S 3p": 24, "Cu 3d": 5, "the rest": 12}}, "structure": {"cell": {"a": 23.25, "b": 5.508, "c": 14.229, "beta": 121.36}, "sites": [["K", "4a", 0, 0, 0], ["K", "8f", 0.1879, 0.4734, 0.0913], ["Cu", "4e", 0, 0.73, 0.25], ["Cu", "8f", 0.1232, 0.226, 0.2817], ["Nb", "8f", 0.1276, 0.2743, 0.7818], ["S", "8f", 0.0376, 0.4872, 0.1593], ["S", "8f", 0.0915, 0.0366, 0.8751], ["S", "8f", 0.1581, 0.0195, 0.6878], ["S", "8f", 0.2134, 0.4737, 0.3944]], "relaxed_in": "r²SCAN+rVV10", "starting_structure": "a calculated one from the Materials Project"}, "ground_state": {"method": "r²SCAN+rVV10", "program": "our DFT code", "energy_above_hull_meV_per_atom": 0, "magnetic_order": "none"}, "notes_on_the_results": {"notes": ["Part of Nb 4d lies far down, among the s bands, which pull its lower mark down to −8.9 eV, and can pull its centre too, which comes out at −3.28 eV, so neither is given as a value.", "The highest energy at which K 3p holds most of the states is −13.44 eV, and the next band begins 0.05 eV above that."]}, "run_times": {"this_property": ["Our DFT code, r²SCAN+rVV10 single point with density of states (32 atoms, 5×5×5 k-mesh, 11×11×11 k-mesh for the density of states): 7.1 min on 16 vCPUs (AMD EPYC)."]}}